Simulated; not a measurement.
{"formula": "Cu2Ti3O8", "space_group": "C2/m", "property": "magnetic ground state among collinear orders", "method": {"name": "r²SCAN", "program": "dft", "known_error": "On insulators without a U in our tests, it told rightly whether a magnet has a net moment or is an antiferromagnet in 124 of 135, missed measured ordered moments by 0.4 μB on average, and gave an order to 9 of 22 that really have none."}, "notes": ["The moments are spins alone, and a site's is that within a sphere whose radius is about 0.4 of its atom's shortest bond."], "caution": "Some of these results are doubtful; see the notes after them.", "structure": {"cell": {"a": 9.653, "b": 5.802, "c": 5.111, "beta": 99.87}, "sites": [["Cu", "4i", 0.2796, 0, 0.9476], ["Ti", "2a", 0, 0, 0], ["Ti", "4h", 0, 0.263, 0.5], ["O", "4i", 0.0989, 0, 0.3549], ["O", "4i", 0.3956, 0, 0.6197], ["O", "8j", 0.1223, 0.2313, 0.8634]], "relaxed_in": "r²SCAN", "starting_structure": "a calculated one from the Open Quantum Materials Database"}, "values": {"magnetic_order": "antiferromagnetic", "kind_of_order_is_decided_in_this_method": true, "net_moment_μB_per_formula_unit": 0.0, "site_moments_μB": {"Cu": [0.66, -0.66]}, "list_of_orders": [{"order": "the ground state's order (spins opposed in all of the Cu–Cu pairs at 3.01 Å, all at 4.21 Å and none at 5.11 Å)", "energy_meV_per_magnetic_atom": -9.0}, {"order": "spins opposed in half of the Cu–Cu pairs at 3.01 Å, none at 4.21 Å and none at 5.11 Å", "energy_meV_per_magnetic_atom": -7.6}, {"order": "spins opposed in all of the Cu–Cu pairs at 3.01 Å, none at 4.21 Å and all at 5.11 Å", "energy_meV_per_magnetic_atom": -7.6}, {"order": "spins opposed in all of the Cu–Cu pairs at 3.01 Å, all at 4.21 Å and all at 5.11 Å", "energy_meV_per_magnetic_atom": -7.4}, {"order": "parallel spins", "energy_meV_per_magnetic_atom": 0}]}, "ground_state": {"method": "r²SCAN", "program": "dft", "energy_above_hull_meV_per_atom": 92}, "notes_on_the_results": {"notes": ["By their coarse meshes of k-points, the list's energies can be several meV off.", "Spins are opposed in all of the Cu–Cu pairs at 3.02 Å and in all at 4.20 Å. The spins form alternating (110) layers, 2.2 to 2.8 Å apart.", "This is the lowest state found from 13 collinear starts. The list's distances and energies, per Cu, are from rougher runs with fewer k-points, on the structure relaxed from parallel spins. With the two compared states relaxed and with the full k-points, this state lies 9.9 meV per Cu below parallel spins. The list leaves out further states, from −6.3 up.", "Without a U, the gap in r²SCAN of a compound with moments on an open d shell can be several times too narrow."]}}